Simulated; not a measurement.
{"formula": "MgAg3", "space_group": "Pm-3m", "property": "optical response and colour of a metal", "method": {"name": "r²SCAN", "program": "dft", "known_error": "In our tests on 21 metals, its reflectance near 633 nm missed the measured one by 4 percentage points in the median, but by 19 to 28 in copper, TiN and AuAl₂, and in an earlier test by 38 in VN."}, "notes": ["The spectrum is that of independent particles, without local fields or spin–orbit coupling. The free electrons' damping isn't calculated, but taken as 0.1 eV. The transitions between bands are smeared by 0.1 eV, and their lifetimes, which would smooth peaks and dips, are left out.", "A reflectance is a flat surface's at normal incidence, and the colour is that of its mirror reflection in daylight. They and ε are means over polarisations. The film is free-standing and has that mean ε, and the sunlight is AM1.5G. The sphere is far smaller than the wavelength, and a value for a range is a mean over photon energy. The dip is the lowest clear local minimum from 390 to 750 nm, and its place is only rough.", "r²SCAN puts the filled d bands of Ag too high, so any transitions from them begin too low, in a true metal by some tenths of an eV.", "The lowest plasmon is taken as the first energy at which ε₁ rises through zero with an ε₂ under 2, or under 5 if that zero is sharp. The strongest peak of energy loss can lie far higher."], "structure": {"cell": {"a": 4.118}, "sites": [["Mg", "1a", 0, 0, 0], ["Ag", "3c", 0, 0.5, 0.5]], "relaxed_in": "r²SCAN", "starting_structure": "a calculated one from the Materials Project"}, "values": {"unscreened_plasma_energy_of_free_electrons_eV": 8.88, "lowest_plasmon_eV": 7.27, "interband_onset_eV": null, "reflectance_percent": {"450 nm": 56, "550 nm": 88, "633 nm": 96, "650 nm": 96}, "permittivity_at_633_nm": {"ε1": -15, "ε2": 1.5}, "dip_in_reflectance": {"wavelength_nm": 480, "reflectance_percent": 50}, "interband_ε2": {"0.5 eV": 11, "0.75 eV": 3.1, "1 eV": 1.5, "1.25 eV": 0.87, "1.5 eV": 0.6, "2 eV": 0.41, "3 eV": 5.7, "5 eV": 3.4}, "plasmonic_quality_−ε1/ε2_at_633_nm": 10, "colour_CIELAB": {"L*": 93, "a*": 5, "b*": 23, "C*": 24}, "sunlight_absorbed_by_an_opaque_piece_percent": 13, "daylight_through_a_10_nm_film_percent": 62, "absorption_of_a_small_sphere_in_water_um2_per_um3": {"400 to 700 nm": 30, "700 to 1350 nm": 0.49}, "mean_interband_ε2_from_800_to_2500_nm": 2.4}, "ground_state": {"method": "r²SCAN", "program": "dft", "energy_above_hull_meV_per_atom": 5, "magnetic_order": "none"}, "notes_on_the_results": {"notes": ["With the transitions between bands, the lowest plasmon lies at 7.27 eV, where the mean ε₁ rises through zero and ε₂, with the free electrons' part, is 1.7.", "Up to 8 eV, the mean ε₂ of the transitions between bands has a local peak of 7.7 at 2.8 eV. It is already over 1 at 0.3 eV, the lowest energy that is looked at, so no onset is given. But it falls under 1 higher up. Counting only energies below 5 eV, it stays there longest from 1.18 eV, and that stretch ends at 2.26 eV. A clear window, in which it stays under 1 just above the plasmon, is looked for only where the plasmon lies under 5 eV.", "Between 0.5 and 5 eV, a small sphere of it in water absorbs with its most prominent peak at 2.40 eV, where its cross-section for each volume is 67 μm² per μm³ and ε is −4.8 + 3.3i. By 5 eV that cross-section has risen further, to 116. The sphere's plasmon needs ε₁ near −3.5 and a small ε₂.", "The remaining notes are on the crystal's structure and ground state.", "The crystal lies 5 meV per atom above another structure of this formula, one built by analogy with a form of MgAu₃, in space group Cmcm."]}, "run_times": {"this_property": ["r²SCAN single point with independent-particle optics (4 atoms, 864 k-points, 22 empty bands): 75 s on 4 vCPUs (Intel Xeon)."]}}